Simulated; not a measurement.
{"formula": "Ir2Pd3", "space_group": "R-3m", "property": "plasma frequency and Fermi velocity", "method": {"name": "r²SCAN", "program": "The DFT code and BoltzTraP2 26.3.1", "known_error": "In our tests on 28 metals, its plasma frequencies missed the measured ones by 13% in the median and were mostly too high, most of all in the magnets Fe and FeSn, at 1.7 and 2.6 times the measured."}, "notes": ["BoltzTraP2 interpolated the bands from 2041 irreducible k-points. The sums over the Fermi surface are at 300 K, without spin–orbit coupling. The plasma frequency is Drude's, unscreened. All electrons are taken to have one mean free path λ, which isn't calculated. Correlations that make electrons heavier are left out."], "structure": {"cell": {"a": 2.744, "c": 33.53}, "sites": [["Ir", "6c", 0, 0, 0.1984], ["Pd", "3a", 0, 0, 0], ["Pd", "6c", 0, 0, 0.4014]], "relaxed_in": "r²SCAN", "starting_structure": "a calculated one from the Alexandria database"}, "values": {"plasma_frequency_eV": 6.65, "rms_fermi_velocity_1e5_m_per_s": 4.39, "resistivity_times_mean_free_path_1e-16_ohm_m2": 5.72, "lowest_plasma_frequency_eV": 5.35, "highest_plasma_frequency_eV": 7.21, "resistivity_times_mean_free_path_along_best_axis_1e-16_ohm_m2": 4.94, "resistivity_times_mean_free_path_along_worst_axis_1e-16_ohm_m2": 8.37}, "ground_state": {"method": "r²SCAN", "program": "dft", "energy_above_hull_meV_per_atom": 31, "magnetic_order": "none"}, "notes_on_the_results": {"notes": ["The plasma frequency is 7.21 eV in the ab plane and 5.35 along c, with a root mean square of 6.65. On their own k-mesh, these sums have 1.28 states per eV and atom at the Fermi level.", "The resistivity times λ is 4.94 × 10⁻¹⁶ Ω m² in the ab plane and 8.37 along c, with a harmonic mean of 5.72."]}, "run_times": {"this_property": ["r²SCAN single point with band energies, 5 runs (5 atoms, 675 k-points): from 15 s (bands at 132 k-points) to 25 s (bands at 320 k-points) on 4 vCPUs (AMD EPYC), summing to 1.7 min.", "r²SCAN single point with band energies, 3 runs (5 atoms, 675 k-points): from 9 s (bands at 786 k-points) to 11 s (bands at 1,020 k-points) on 16 vCPUs (AMD EPYC), summing to 30 s.", "BoltzTraP2, band interpolation and Boltzmann transport, 4 runs (5 atoms, 13 bands): from 16 s (786 irreducible k-points) to 36 s (2,041 irreducible k-points) on 4 vCPUs (AMD EPYC), summing to 87 s.", "Together these used 21 vCPU-minutes."]}}